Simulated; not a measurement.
{"formula": "TlScP2S7", "space_group": "C2", "property": "Bader charges", "method": {"name": "r²SCAN+rVV10, with Bader's analysis of the density", "program": "our DFT code", "known_error": "In our tests on over 100 crystals, our DFT code's and VASP's mean charges of an element differed by 0.01 e in the median, and by about 0.3 e at most, in perchlorates, where our DFT code's match a calculation with all the electrons."}, "notes": ["Sites are numbered by element in the order of the structure's list, and are given only where an element's atoms differ by 0.05 e or more.", "A Bader charge is not an oxidation state: in a salt it's usually smaller, and in an alloy it also counts how the atoms share the space.", "Our own script averages the atoms' charges, and gives any maximum of the density on a bond between two like atoms of a non-metal or metalloid to those atoms.", "The values leave out spin–orbit coupling.", "The remaining notes are on the crystal's structure and ground state.", "The gap in r²SCAN+rVV10 is typically 20 to 30% too narrow, by our tests."], "structure": {"cell": {"a": 8.668, "b": 9.837, "c": 6.256, "beta": 98.15}, "sites": [["Tl", "2a", 0, 0, 0], ["Sc", "2b", 0, 0.3864, 0.5], ["P", "4c", 0.1972, 0.7382, 0.5912], ["S", "2b", 0, 0.8688, 0.5], ["S", "4c", 0.1368, 0.5739, 0.7523], ["S", "4c", 0.168, 0.3601, 0.1988], ["S", "4c", 0.2012, 0.2108, 0.6758]], "relaxed_in": "r²SCAN+rVV10", "starting_structure": "a calculated one from the Materials Project"}, "values": {"mean_charges_e": {"Tl": 0.75, "Sc": 1.87, "P": 1.65, "S": -0.84}, "charges_of_unlike_sites_e": {"S1": -0.61, "S2": -0.9, "S3": -0.88, "S4": -0.87}, "mean_basin_volumes_Å3": {"Tl": 32.7, "Sc": 10.2, "P": 10.0, "S": 28.7}}, "ground_state": {"method": "r²SCAN+rVV10", "program": "our DFT code", "energy_above_hull_meV_per_atom": 0, "magnetic_order": "none"}, "run_times": {"this_property": ["Our DFT code, r²SCAN+rVV10 single point with Bader charges (11 atoms, 150 k-points): 11 s on 16 vCPUs (AMD EPYC)."]}}